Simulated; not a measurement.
{"formula": "Li4BiCuO6", "space_group": "C2", "property": "relaxed structure and formation energy", "method": {"name": "r²SCAN", "program": "dft", "known_error": "On oxides and halides in our tests, it missed measured formation enthalpies by 0.07 eV per atom and volumes by 1% on average. Its competing phases and elements may have used any of our builds. Put on one zero, their energies agreed within 0.13 meV per atom in nine of ten, but about one magnetic run in fifty ended in another state."}, "notes": ["A learned potential took the relaxation's first steps, and DFT finished it. No distortion of lower symmetry was looked for, except any that an order of spins or orbitals brings, so the crystal may be unstable against one.", "The values with spin–orbit coupling rest on a further run, with no atom moved and the spins started along c. All the others leave it out. In our tests on four compounds of Pb, formation energies lay 0.12 eV per atom below measured enthalpies on average without the coupling, and 0.03 below with it.", "The hull is built from a list of measured and predicted phases of these elements, in the same method. Most of those were relaxed by a learned potential and then loosely by DFT, which in a few left the potential's cell as it was.", "In our tests the cohesive energies of 22 transition metals missed by 0.4 eV per atom on average, and a compound carries its elements' errors in proportion.", "Without spin–orbit coupling, which lowers free atoms of Tl, Pb, Bi and Po, the cohesive energy is too high.", "A label such as Li1 counts that element's sites, in the structure's order.", "The formation energy is relative to bcc Li, rhombohedral Bi, fcc Cu and O₂ molecules.", "Our list of phases has no other structure of this formula, so none was compared.", "Its gap is called direct or indirect in the zone of the magnetic cell, which is twice as large as the crystal's primitive cell and folds its bands.", "r²SCAN can choose the wrong magnetic order, or give one to a crystal that really has none."], "caution": "Some of these results are doubtful; see the notes after them.", "values": {"formation_energy_eV_per_atom": -1.535, "energy_above_hull_meV_per_atom": 9, "cohesive_energy_eV_per_atom": 4.0, "band_gap_eV": 1.47, "gap_is_direct": false, "least_direct_gap_eV": 1.5, "density_g_per_cm3": 5.71, "volume_Å3_per_atom": 9.6, "magnetic_order": "antiferromagnetic", "kind_of_order_is_decided_in_this_method": true, "net_moment_μB_per_formula_unit": 0.0, "formation_energy_with_spin_orbit_eV_per_atom": -1.497, "band_gap_with_spin_orbit_eV": 1.46, "dimensions_of_bonding": 3, "is_polar": true, "nearest_neighbours_Å": {"Cu–O": 2.0, "Li–O": 2.02, "Bi–O": 2.09}, "neighbours": {"Li1, Li2 and Li4": "6 O at 2.09 to 2.27 Å [LiO₆ octahedron, angles 82 to 101°]", "Li3": "6 O (2 at 2.02, 2 at 2.06 and 2 at 2.46 Å) [LiO₆ octahedron, uneven bonds, angles 80 to 99°]", "Bi": "6 O (2 at 2.09 and 4 at 2.10 Å) [BiO₆ octahedron, angles 83 to 93°]", "Cu": "6 O (4 at 2.00 and 2 at 2.03 Å) [CuO₆ octahedron]", "O1, O2 and O3": "1 Cu at 2.00 to 2.03 Å, 4 Li at 2.02 to 2.46 Å and 1 Bi at 2.09 to 2.10 Å"}, "shortest_distances_of_other_pairs_Å": {"Li–Li": 2.75, "Li–Cu": 2.87, "Li–Bi": 3.0, "Bi–Cu": 3.01}, "lowest_mixture_of_other_formulas": [{"formula": "Li3BiO4", "space_group": "P4_2/mnm", "share_of_atoms": 0.667, "formation_energy_eV_per_atom": -1.675, "structure_is_from": "the Materials Project"}, {"formula": "LiCuO2", "space_group": "P2_1/c", "share_of_atoms": 0.333, "formation_energy_eV_per_atom": -1.28, "structure_is_from": "OQMD"}], "energy_above_that_mixture_meV_per_atom": 9}, "structure": {"cell": {"a": 5.193, "b": 9.083, "c": 5.151, "beta": 108.58}, "sites": [["Li", "2a", 0, 0, 0], ["Li", "2a", 0, 0.3215, 0], ["Li", "2a", 0, 0.6968, 0], ["Li", "2b", 0, 0.17, 0.5], ["Bi", "2b", 0, 0.5041, 0.5], ["Cu", "2b", 0, 0.8365, 0.5], ["O", "4c", 0.2416, 0.8413, 0.2649], ["O", "4c", 0.2612, 0.4901, 0.2648], ["O", "4c", 0.2271, 0.6758, 0.7389]], "relaxed_in": "r²SCAN", "before_relaxation": {"source": "a calculated one from the Open Quantum Materials Database", "space_group": "C2", "cell": {"a": 5.154, "b": 9.165, "c": 5.118, "beta": 107.93}, "sites": [["Li", "2a", 0, 0, 0], ["Li", "2a", 0, 0.3143, 0], ["Li", "2a", 0, 0.6775, 0], ["Li", "2b", 0, 0.1643, 0.5], ["Bi", "2b", 0, 0.5025, 0.5], ["Cu", "2b", 0, 0.8317, 0.5], ["O", "4c", 0.2254, 0.8315, 0.28], ["O", "4c", 0.2433, 0.4851, 0.2441], ["O", "4c", 0.247, 0.6617, 0.7517]]}}, "notes_on_the_results": {"notes": ["Through their 6 O, Li1 to Li3 each share edges with 8 Li, 2 Bi and 2 Cu, and corners with 2 Li (Li–O–Li 173 to 175°), 2 Bi and 2 Cu. Through its 6 O, Li4 shares edges with 6 Li, 3 Bi and 3 Cu, and corners with 6 Li (Li–O–Li 173 to 175°). Through its 6 O, Bi shares edges with 9 Li and 3 Cu, and corners with 6 Li. Through its 6 O, Cu shares edges with 9 Li and 3 Bi, and corners with 6 Li.", "Without a U, the gap in r²SCAN of a compound with moments on an open d shell can be several times too narrow."]}, "run_times": {"relaxation_and_ground_state": ["The learned potential PET-MAD, first guess at the structure, which DFT may not use (12 atoms): 13 s on 4 vCPUs (Intel Xeon).", "r²SCAN single point, 7 runs: from 9 s (12 atoms, 60 k-points, light settings) to 21 s (24 atoms, 32 k-points, spin-polarised, light settings) on 4 vCPUs (Intel Xeon), summing to 2.1 min.", "r²SCAN single point, 5 runs (spin-polarised): from 7 s (24 atoms, 32 k-points, light settings) to 31 s (24 atoms, 160 k-points) on 16 vCPUs (Intel Xeon), summing to 95 s.", "r²SCAN relaxation (12 atoms, 192 k-points, spin-polarised, 6 steps): 14 s on 16 vCPUs (Intel Xeon).", "r²SCAN single point with band energies, 4 runs (24 atoms, spin-polarised): from 11 s (30 k-points, bands at 13 k-points) to 50 s (160 k-points, bands at 92 k-points) on 16 vCPUs (Intel Xeon), summing to 2.3 min.", "r²SCAN+SOC single point with band energies (24 atoms, 30 k-points, bands at 13 k-points): 33 s on 16 vCPUs (Intel Xeon).", "Together these used 84 vCPU-minutes."]}}